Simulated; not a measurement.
{"formula": "InGa7N8", "space_group": "Cm", "property": "spontaneous polarisation and its reversal", "method": {"name": "r²SCAN, by the Berry phase along a path from a relaxed non-polar structure, at 0 K", "program": "The DFT code, with our own scripts for that structure, the path, the branch and the barrier", "known_error": "No measurement tests this route's polarisation, but those of 22 ferroelectric phases were typically 28% from the measured ones in our tests."}, "notes": ["The polarisation by this route is the change from the reference, a non-polar structure halfway to the reversed crystal, on the one branch that the Berry phase follows over 7 points of a path from there to the crystal, which are interpolated and not relaxed. It is the charge that this route carries, and one that moves other atoms, or turns whole molecules, can give another size or the opposite sign.", "A reference has to be non-polar with this model's order of the atoms, which can rule out the usual route, so the disordered alloy's barrier may be far lower. Two orders of one nitride alloy gave us 169 and 404 meV per atom.", "The components add as vectors along the cell's oblique axes, and so aren't projections.", "The reference was relaxed with its symmetry held, and is given with its own axes, origin and order of sites.", "The reference is the top of the path. Another route could be easier.", "The ideal field comes from the path's steepest slope of the energy against the polarisation, with the whole crystal turning over at once. Real crystals switch at far lower fields, by moving the walls between domains, if they don't break down first.", "Of six far references that were found, DFT was given only the two that a learned potential, PET-OMat, chose after relaxing each itself. No value here is the potential's.", "The remaining notes are on the crystal's structure and ground state.", "The gap in r²SCAN is typically 20 to 30% too narrow, by our tests."], "caution": "Some of these results are doubtful; see the notes after them.", "structure": {"cell": {"a": 10.509, "b": 6.455, "c": 7.669, "beta": 133.15}, "sites": [["In", "2a", 0, 0, 0], ["Ga", "2a", 0.0865, 0, 0.6668], ["Ga", "2a", 0.501, 0, 0.0054], ["Ga", "2a", 0.578, 0, 0.6665], ["Ga", "4b", 0.2498, 0.2524, 0.5026], ["Ga", "4b", 0.3363, 0.2496, 0.1729], ["N", "2a", 0.2018, 0, 0.0009], ["N", "2a", 0.2747, 0, 0.6686], ["N", "2a", 0.69, 0, 0.0039], ["N", "2a", 0.7544, 0, 0.6489], ["N", "4b", 0.0246, 0.2636, 0.1807], ["N", "4b", 0.4376, 0.2522, 0.5038]], "relaxed_in": "r²SCAN", "starting_structure": "an ordered model of a disordered alloy, made by putting other elements into a structure from the Materials Project or the Crystallography Open Database and relaxing it with the learned potential PET-OMat"}, "values": {"spontaneous_polarisation_μC_per_cm2": null, "switching_barrier_upper_bound_meV_per_atom": 360, "polar_well_depth_upper_bound_meV_per_atom": null, "ideal_switching_field_upper_bound_MV_per_cm": 134, "polarisation_by_this_route_μC_per_cm2": 63.5, "its_components_along_the_axes_μC_per_cm2": {"a": 63.3, "c": -0.2}, "quanta_between_branches_μC_per_cm2": {"a": 88.7, "c": 64.7}, "shifts_along_the_polarisation_Å": {"In": -0.66, "Ga1": 0.89, "Ga2": 0.92, "Ga3": 0.95, "Ga4": 0.37, "Ga5": -0.14, "N1": -0.27, "N2": -0.23, "N3": 0.13, "N4": -0.4, "N5": 0.12, "N6": 0.28}, "reference_band_gap_eV": 1.41, "reference_energy_above_the_crystal_meV_per_atom": 360, "reference_structure": {"space_group": "P-1", "cell": {"a": 6.007, "b": 6.356, "c": 6.4, "alpha": 60.82, "beta": 79.82, "gamma": 67.32}, "sites": [["In", "1a", 0, 0, 0], ["Ga", "1d", 0.5, 0, 0], ["Ga", "2i", 0.1841, 0.5181, 0.5712], ["Ga", "2i", 0.2121, 0.9895, 0.5573], ["Ga", "2i", 0.3028, 0.43, 0.081], ["N", "2i", 0.188, 0.8533, 0.3611], ["N", "2i", 0.1997, 0.3359, 0.3996], ["N", "2i", 0.2272, 0.2897, 0.9032], ["N", "2i", 0.3302, 0.7724, 0.8827]]}}, "ground_state": {"method": "r²SCAN", "program": "dft", "energy_above_hull_meV_per_atom": 30, "magnetic_order": "none"}, "notes_on_the_results": {"notes": ["The polarisation is given as this route's and not as the crystal's, since a path with a barrier of over 300 meV per atom doesn't show that a field could reverse the crystal.", "The shifts of the crystal's sites run from the reference to the crystal, and are measured from the mean of the N atoms. The largest shift in any direction is 1.15 Å, of Ga.", "The path has a gap at every point that was calculated.", "The reference lies so high that it says little of how firmly the crystal is polar, and no depth is given for the polar well.", "The search went on to far references, which take a large shear, or a shift of over 1.2 Å for some atom or 0.56 Å as a root mean square. Their paths' values are printed only for comparison, since a real crystal may well not switch by so long a route.", "A far one, in space group Cmmm, lies 444 meV per atom above the crystal. Its unrelaxed path's barrier is 504 meV per atom, and it carries 130 μC/cm².", "A far one, in space group P-1, lies 365 meV per atom above the crystal. It gives no firm polarisation, since on the way to it the gap closes, or falls under 0.15 eV, in r²SCAN (whose gaps are usually too narrow). Followed across the little gap that is left, its path gives a polarisation of 63.5 μC/cm² along +a and a barrier of at most 672 meV per atom, which are too unsure to be given as values."]}, "run_times": {"this_property": ["r²SCAN relaxation, 7 runs (16 atoms): from 8 s (4×4×4 k-mesh, 2 steps) to 22 s (4×4×4 k-mesh, 14 steps) on 16 vCPUs (AMD EPYC), summing to 97 s.", "r²SCAN single point, 2 runs (16 atoms): 9 s (210 k-points) and 13 s (6×6×6 k-mesh) on 16 vCPUs (AMD EPYC).", "r²SCAN single point with band energies, 7 runs (16 atoms): from 5 s (4×4×4 k-mesh, bands at 37 k-points) to 16 s (144 k-points, bands at 384 k-points) on 16 vCPUs (AMD EPYC), summing to 67 s.", "r²SCAN single point with band energies (16 atoms, 48 k-points, bands at 15 k-points): 12 s on 4 vCPUs (AMD EPYC).", "r²SCAN single point with Berry-phase polarisation, 26 runs (16 atoms, 6×6×6 k-mesh): 34 to 71 s each on 16 vCPUs (AMD EPYC), summing to 24 min.", "The learned potential PET-OMat, screening of polarisation-switching paths (16 atoms, 6 paths): 40 s on 4 vCPUs (AMD EPYC).", "Together these used 7.2 vCPU-hours."]}}